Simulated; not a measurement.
{"formula": "SbS8Cl3", "space_group": "P-1", "property": "band gap under pressure", "method": {"name": "r²SCAN+rVV10, from cells of slightly less and more volume with the shape and atoms relaxed, at 0 K", "program": "dft", "known_error": "In our tests of r²SCAN on nine mostly stiff crystals without moments, the gap's dE/d ln V was on average 1.0 eV from the measured one and its dE/dP 7 meV per GPa, though a soft crystal's error per GPa can be many times that."}, "notes": ["Its molecules, chains or layers are only weakly bound to one another, so the modulus, and any slope per GPa, is rough.", "The slopes leave out spin–orbit coupling, which can change them.", "The remaining notes are on the crystal's structure and ground state.", "In a crystal of molecules, the gap in r²SCAN+rVV10 was typically 35 to 45% narrower than by G₀W₀ in our tests."], "structure": {"cell": {"a": 8.052, "b": 8.544, "c": 10.568, "alpha": 93.63, "beta": 107.73, "gamma": 111.98}, "sites": [["Sb", "2i", 0.1892, 0.4234, 0.1551], ["S", "2i", 0.0641, 0.2632, 0.5079], ["S", "2i", 0.1186, 0.1788, 0.861], ["S", "2i", 0.1625, 0.9903, 0.1813], ["S", "2i", 0.1612, 0.7365, 0.6489], ["S", "2i", 0.2898, 0.2997, 0.4425], ["S", "2i", 0.2958, 0.0669, 0.3877], ["S", "2i", 0.2894, 0.0461, 0.9099], ["S", "2i", 0.3483, 0.9877, 0.7419], ["Cl", "2i", 0.2293, 0.6153, 0.9961], ["Cl", "2i", 0.2434, 0.6505, 0.3278], ["Cl", "2i", 0.4871, 0.5416, 0.7901]], "relaxed_in": "r²SCAN+rVV10", "starting_structure": "a calculated one from the Materials Project"}, "values": {"gap_slope_with_pressure_meV_per_GPa": -217, "gap_slope_with_log_volume_eV": 2.26, "least_direct_gap_slope_with_log_volume_eV": 1.94, "hydrostatic_bulk_modulus_GPa": 10.4}, "ground_state": {"method": "r²SCAN+rVV10", "program": "dft", "energy_above_hull_meV_per_atom": 0, "band_gap_eV": 2.73, "band_gap_with_spin_orbit_eV": 2.72, "magnetic_order": "none"}, "notes_on_the_results": {"notes": ["With 2% less and more volume (steps of 0.02 in ln V), and the shape and atoms relaxed, the pressure changes by +0.23 and −0.19 GPa, which is a bulk modulus of 10.4 GPa. Each 1% of volume changes a by 0.27%, b by 0.38% and c by 0.35%, and the angles too.", "The r²SCAN+rVV10 gap changes by −46 meV when squeezed and by +45 meV when stretched, so dE/d ln V is 2.26 eV and dE/dP is −217.1 meV per GPa.", "The least direct gap changes by −39 meV when squeezed and by +39 meV when stretched, so its dE/d ln V is 1.94 eV and its dE/dP is −186.2 meV per GPa."]}, "run_times": {"this_property": ["r²SCAN+rVV10 relaxation in a fixed cell, 9 runs (24 atoms, 60 k-points): from 14 s (3 steps) to 71 s (6 steps) on 16 vCPUs, summing to 6.0 min.", "r²SCAN+rVV10 single point with band energies, 3 runs (24 atoms, 18 k-points): from 18 s (bands at 44 k-points) to 24 s (bands at 56 k-points) on 16 vCPUs (Intel Xeon), summing to 64 s.", "Together these used 1.9 vCPU-hours."]}}